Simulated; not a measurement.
{"formula": "K4PaTa3O12", "space_group": "Im-3m", "property": "orbital make-up of the electronic states", "method": {"name": "r²SCAN, with Löwdin's projections of the states", "program": "our DFT code", "known_error": "In our tests on 61 crystals, our DFT code and VASP agreed within 0.05 eV on a centre and 1 point on a share nine times in ten, but another choice of orbitals often changes a share by 10 to 60% of itself, and typically moves a centre by 0.1 eV, or by 0.3 for an early metal's d and 0.7 for a metal's p."}, "notes": ["Our DFT code projects the states on free atoms' orbitals, made orthogonal by Löwdin's method, and our own script averages over energy, so counts and shares are approximate.", "A shell's centre is the mean energy of the middle 80% of its filled states, over all its element's atoms, and its marks are the means around their 10% and 90% points. Its count includes its share of the bonds, so a formally empty shell has one too.", "What a shell has below the lowest energy that is counted, as in the 2s bands of N, O and F, is left out, so its count can be short.", "Energies are from the valence-band top, and states are counted down to −12 eV, or −17 for K 3p. A shell may have gaps between its marks, so its centre is a mean and needn't be a level. Weight in a distant band can pull a mark far out, and the centre too.", "In reality the 5f states of Pa are much changed by spin–orbit coupling and by correlation, which are left out, so their figures are only a rough guide.", "The shares of the highest filled and the lowest empty state are means over any states that are degenerate with them. Those within 0.3 eV can differ, since a flatter band nearby can outweigh that state.", "The rest of the states lies in shells that aren't named, such as most elements' outer s, or in no orbital, as between the atoms. Most metals' empty p shells aren't projected on, so their neighbours' counts and shares take in part of that weight.", "The d shell of Pa is wide enough to take in part of the neighbours' states, so its weight in the filled states can be too high.", "These states are calculated without spin–orbit coupling, which would split Ta 5d.", "The remaining notes are on the crystal's structure and ground state.", "Few compounds of Pa have been made, so a missing competing phase is likelier than usual.", "Where empty 5f levels set the gap, that in r²SCAN can be far narrower than a hybrid functional's, and we haven't tested it against measurement.", "With spin–orbit coupling a gap in r²SCAN is usually too narrow, so it needn't be nearer the real one than the gap without."], "structure": {"cell": {"a": 8.171}, "sites": [["K", "8c", 0.25, 0.25, 0.25], ["Pa", "2a", 0, 0, 0], ["Ta", "6b", 0, 0.5, 0.5], ["O", "12d", 0.25, 0, 0.5], ["O", "12e", 0.2618, 0, 0]], "relaxed_in": "r²SCAN", "starting_structure": "a calculated one from the Alexandria database"}, "values": {"filled_shells": {"K 3p": {"electrons_per_atom": 6.0, "centre_eV": -11.4, "lower_mark_eV": -11.5, "upper_mark_eV": -11.3}, "Pa 6d": {"electrons_per_atom": 1.7, "centre_eV": -3.42, "lower_mark_eV": -6.2, "upper_mark_eV": -1.8}, "Pa 5f": {"electrons_per_atom": 1.5, "centre_eV": -2.14, "lower_mark_eV": -3.6, "upper_mark_eV": -0.8}, "Ta 5d": {"electrons_per_atom": 2.3, "centre_eV": -3.43, "lower_mark_eV": -4.9, "upper_mark_eV": -2.0}, "O 2p": {"electrons_per_atom": 4.9, "centre_eV": -2.12, "lower_mark_eV": -4.3, "upper_mark_eV": -0.4}}, "shares_within_0.3_eV_of_the_valence_band_top_percent": {"O 2p": 96, "Pa 5f": 1, "Ta 5d": 1, "the rest": 2}, "shares_within_0.3_eV_of_the_conduction_band_bottom_percent": {"Ta 5d": 74, "Pa 5f": 10, "Pa 6d": 10, "O 2p": 5, "the rest": 1}, "shares_of_the_highest_filled_state_percent": {"O 2p": 99, "the rest": 1}, "shares_of_the_lowest_empty_state_percent": {"Ta 5d": 83, "Pa 6d": 13, "O 2p": 3, "the rest": 1}}, "ground_state": {"method": "r²SCAN", "program": "our DFT code", "energy_above_hull_meV_per_atom": 33, "magnetic_order": "none"}, "notes_on_the_results": {"notes": ["The highest energy at which K 3p holds most of the states is −11.23 eV, and the next band begins 5.90 eV above that."]}, "run_times": {"this_property": ["Our DFT code, r²SCAN single point with density of states (20 atoms, 5×5×5 k-mesh, 10×10×10 k-mesh for the density of states): 22 s on 16 vCPUs (Intel Xeon)."]}}